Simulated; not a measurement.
{"formula": "CrTiSnO6", "space_group": "P4_2nm", "property": "magnetocrystalline anisotropy and orbital moments", "method": {"name": "r²SCAN with spin–orbit coupling, in the projected form, by second variation, without the spins' canting", "program": "dft", "known_error": "Our tests hardly cover such a crystal, and so don't give its error. r²SCAN has no unique form for spins that can tilt. On 60 random magnets with small cells, in the DFT code but with older PAW data and coarser k-meshes, the spin–orbit part in its multicollinear form, which we trust less, differed from the projected form's by a median of 21%, and had the other sign for 6."}, "notes": ["These values belong to the calculated collinear order, which may well not be the real one, and another order would have others.", "The anisotropy field is 2K/M, the magnetic hardness is √(K/μ₀M²), and the bound on the energy product is for a coercivity as large as that field.", "The anisotropy is for 0 K, and includes the dipolar energy. We haven't tested the orbital moments against measurements.", "An element's sites are numbered as they come in the structure.", "The remaining notes are on the crystal's structure and ground state.", "r²SCAN+U can choose the wrong magnetic order, or give one to a crystal that really has none."], "caution": "Some of these results are doubtful; see the notes after them.", "structure": {"cell": {"a": 4.584, "c": 9.134}, "sites": [["Cr", "2a", 0, 0, 0], ["Ti", "2a", 0, 0, 0.3295], ["Sn", "2a", 0, 0, 0.6675], ["O", "4c", 0.1868, 0.1868, 0.166], ["O", "4c", 0.1991, 0.1991, 0.8433], ["O", "4c", 0.2078, 0.2078, 0.4952]], "relaxed_in": "r²SCAN+U (U = 1 eV on Cr and 1.4 eV on Ti)", "starting_structure": "a calculated one from the Alexandria database"}, "values": {"anisotropy_constant_MJ_per_m3": 0.085, "anisotropy_energy_meV_per_magnetic_atom": 0.051, "easy_axis": "c", "direction_is_clear_of_the_known_error": null, "anisotropy_field_T": 0.88, "magnetic_hardness_parameter": 1.35, "bound_on_the_energy_product_kJ_per_m3": 12, "spin_magnetisation_T": 0.24, "orbital_moments_μB": {"spins along c": {"Cr": -0.028}, "spins along a": {"Cr": -0.029}}}, "ground_state": {"method": "r²SCAN+U", "program": "dft", "energy_above_hull_meV_per_atom": 67, "magnetic_order": "ferromagnetic", "kind_of_order_is_decided_in_this_method": false}, "notes_on_the_results": {"notes": ["These values may be far off, even in sign, since it is an insulator whose Cr has 2 of one spin's d orbitals, and none of the other's, over 80% full.", "Spin–orbit coupling is added to the collinear state by second variation. In r²SCAN the spin moments within atomic spheres are Cr 1.72, O3 −0.06 μB. This calculation leaves out the U, so its moments and gap differ from the ground state's. Without spin–orbit coupling, and on a rough k-mesh, the gap is about 0.3 eV.", "The easy axis comes out as c. Spins at right angles to it, along a, cost 0.051 meV per magnetic atom more, so K = 0.085 MJ/m³, to within about 0.003 from the k-points and their smearing. In our tests on insulators semilocal functionals have missed by as much as this K, so which direction is easiest is in some doubt.", "In meV per magnetic atom, the energy along a less that along c is made of +0.049 from spin–orbit coupling in second variation and +0.003 from the dipolar fields between the atoms (without a sample's shape). Half the change in each element's spin–orbit energy is Cr +0.047, Ti −0.001, Sn +0.000, O +0.002. That splits what two elements cause together equally between them, and would add up to the first part if second order were exact.", "Orbital moments are means over a site's atoms, projected on orthogonalised (Löwdin) atomic orbitals, in second variation, and positive where parallel to the atom's spin.", "The dipolar part is summed over the spin density of the run without spin–orbit coupling. It leaves out each atom's field on itself, taking an atom to be all the points that lie nearest to it. With touching spheres as the atoms, it would be +0.002 meV per magnetic atom, in place of +0.003.", "In its projected form, r²SCAN sees the spin density only along the direction that is being tested, so a tilt of the spins away from that direction has no exchange field. Symmetry lets the spins cant when they lie along some of these directions. The projected form leaves out the energy of that canting, which can exceed the whole anisotropy, and reverse its sign. Second variation in the multicollinear form, which includes canting but can also give an ion a false anisotropy, above all one of spin ½, would make the whole energy along a less that along c +0.049 meV per magnetic atom, in place of +0.051.", "The finest k-mesh has 576 points, with a smearing of 0.05 eV. The directions are compared by their free energies at that smearing. The PAW data and the cutoff, of 594 eV, are the defaults of the DFT code.", "The remaining notes are on the crystal's structure and ground state.", "The magnetic order is undecided, since the lowest states are too close to rank with confidence.", "The gap depends on the order: in r²SCAN+U and on the same k-points, another state, with opposed spins and no net moment, has a gap that is 0.28 eV wider.", "In our tests on oxides of tetravalent or pentavalent Cr, so narrow a gap in r²SCAN with a U was typically a quarter of HSE06's. So it may be several times too narrow, though the only one that we could set against measurement was too wide."]}, "run_times": {"this_property": ["r²SCAN single point (18 atoms, 72 k-points, spin-polarised): 82 s on 4 vCPUs (Intel Xeon).", "NumPy and SciPy, dipolar sum over the spin density: 80 s on 4 vCPUs (Intel Xeon).", "r²SCAN single point with force-theorem magnetic anisotropy, continued from the converged state, 2 runs (18 atoms, 72 k-points, 576-point k-mesh for the non-self-consistent bands, spin-polarised): 8.8 to 10 min each on 4 vCPUs (Intel Xeon).", "Together these used 87 vCPU-minutes."]}}